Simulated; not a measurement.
{"formula": "Mg30MnFeO32", "space_group": "Pmmm", "property": "relaxed structure and formation energy", "method": {"name": "r²SCAN+U (U = 1.7 eV on Mn and 2.5 eV on Fe)", "program": "dft", "known_error": "On oxides and halides with a U in our tests, it missed measured formation enthalpies by 0.03 eV per atom and volumes by 1% on average. Its competing phases and elements may have used any of our builds. Put on one zero, their energies agreed within 0.13 meV per atom in nine of ten, but about one magnetic run in fifty ended in another state."}, "notes": ["A learned potential took the relaxation's first steps, and DFT finished it. No distortion of lower symmetry was looked for, except any that an order of spins or orbitals brings, so the crystal may be unstable against one.", "The hull is built from a list of measured and predicted phases of these elements, in the same method. Most of those were relaxed by a learned potential and then loosely by DFT, which in a few left the potential's cell as it was.", "The energies of the metals with a U, and of O₂, F₂ and Cl₂, each have a shift that is fitted to measured formation enthalpies.", "A label such as Mg1 counts that element's sites, in the structure's order.", "The formation energy is relative to hcp Mg, Mn's fitted energy, Fe's fitted energy and O₂'s fitted energy.", "Our list of phases has no other structure of this formula, so none was compared.", "The relaxed crystal is itself among the listed phases, one from the Materials Project.", "In our tests on oxides, the gap in r²SCAN with a U missed measured ones by 0.5 eV on average, and was about as often too wide as too narrow.", "r²SCAN+U can choose the wrong magnetic order, or give one to a crystal that really has none.", "With a U, an order of the d orbitals can distort a crystal far more than it really does."], "caution": "Some of these results are doubtful; see the notes after them.", "values": {"formation_energy_eV_per_atom": -2.957, "energy_above_hull_meV_per_atom": 7, "band_gap_eV": 3.43, "density_g_per_cm3": 3.74, "volume_Å3_per_atom": 9.39, "magnetic_order": "ferrimagnetic", "kind_of_order_is_decided_in_this_method": false, "net_moment_μB_per_formula_unit": 1.0, "dimensions_of_bonding": 3, "is_polar": false, "nearest_neighbours_Å": {"Mg–O": 2.05, "Fe–O": 2.1, "Mn–O": 2.15}, "neighbours": {"Mg1, Mg2, Mg3, Mg4, Mg5 and Mg6": "6 O at 2.05 to 2.13 Å [MgO₆ octahedron]", "Mg7, Mg8, Mg9, Mg10, Mg11 and Mg12": "6 O at 2.09 to 2.12 Å [MgO₆ octahedron]", "Mn": "6 O (2 at 2.15 and 4 at 2.17 Å) [MnO₆ octahedron]", "Fe": "6 O (2 at 2.10, 2 at 2.16 and 2 at 2.17 Å) [FeO₆ octahedron]", "O1, O3, O5, O7, O9, O12 and O13": "6 Mg at 2.09 to 2.13 Å", "O2, O8 and O11": "5 Mg at 2.05 to 2.12 Å and 1 Mn at 2.15 to 2.17 Å", "O4, O6 and O10": "1 Fe at 2.10 to 2.17 Å and 5 Mg at 2.05 to 2.12 Å"}, "shortest_distances_of_other_pairs_Å": {"Mg–Mg": 2.97, "Mg–Fe": 2.98, "Mg–Mn": 2.99}, "lowest_mixture_of_other_formulas": [{"formula": "MgO", "space_group": "Fm-3m", "share_of_atoms": 0.938, "formation_energy_eV_per_atom": -3.047, "structure_is_from": "the Materials Project"}, {"formula": "MnFe2O4", "space_group": "Fd-3m", "share_of_atoms": 0.036, "formation_energy_eV_per_atom": -1.826}, {"formula": "MnO", "space_group": "Fm-3m", "share_of_atoms": 0.021, "formation_energy_eV_per_atom": -1.97, "structure_is_from": "the Materials Project"}, {"formula": "Fe", "share_of_atoms": 0.005}], "energy_above_that_mixture_meV_per_atom": 7}, "structure": {"cell": {"a": 8.421, "b": 8.446, "c": 8.446}, "sites": [["Mg", "1a", 0, 0, 0], ["Mg", "1b", 0.5, 0, 0], ["Mg", "1c", 0, 0, 0.5], ["Mg", "1e", 0, 0.5, 0], ["Mg", "1f", 0.5, 0.5, 0], ["Mg", "1h", 0.5, 0.5, 0.5], ["Mg", "4u", 0, 0.2502, 0.2501], ["Mg", "4v", 0.5, 0.251, 0.249], ["Mg", "4w", 0.2488, 0, 0.2488], ["Mg", "4x", 0.2499, 0.5, 0.2486], ["Mg", "4y", 0.2497, 0.2499, 0], ["Mg", "4z", 0.249, 0.2496, 0.5], ["Mn", "1d", 0.5, 0, 0.5], ["Fe", "1g", 0, 0.5, 0.5], ["O", "2i", 0.2495, 0, 0], ["O", "2j", 0.2445, 0, 0.5], ["O", "2k", 0.2508, 0.5, 0], ["O", "2l", 0.2493, 0.5, 0.5], ["O", "2m", 0, 0.2494, 0], ["O", "2n", 0, 0.244, 0.5], ["O", "2o", 0.5, 0.2509, 0], ["O", "2p", 0.5, 0.2571, 0.5], ["O", "2q", 0, 0, 0.2483], ["O", "2r", 0, 0.5, 0.2431], ["O", "2s", 0.5, 0, 0.2434], ["O", "2t", 0.5, 0.5, 0.2496], ["O", "8A", 0.2502, 0.2501, 0.2505]], "relaxed_in": "r²SCAN+U (U = 1.7 eV on Mn and 2.5 eV on Fe)", "before_relaxation": {"source": "a calculated one from the Materials Project", "space_group": "P4/mmm", "cell": {"a": 8.548, "c": 8.526}, "sites": [["Mg", "1a", 0, 0, 0], ["Mg", "1c", 0.5, 0.5, 0], ["Mg", "2e", 0, 0.5, 0.5], ["Mg", "2f", 0, 0.5, 0], ["Mg", "4j", 0.25, 0.25, 0], ["Mg", "4k", 0.2513, 0.2513, 0.5], ["Mg", "8s", 0.2507, 0, 0.2495], ["Mg", "8t", 0.2488, 0.5, 0.2501], ["Mn", "1b", 0, 0, 0.5], ["Fe", "1d", 0.5, 0.5, 0.5], ["O", "2g", 0, 0, 0.2434], ["O", "2h", 0.5, 0.5, 0.2497], ["O", "4i", 0, 0.5, 0.2485], ["O", "4l", 0.2508, 0, 0], ["O", "4m", 0.2557, 0, 0.5], ["O", "4n", 0.2506, 0.5, 0], ["O", "4o", 0.2446, 0.5, 0.5], ["O", "8r", 0.2501, 0.2501, 0.2502]]}}, "notes_on_the_results": {"notes": ["The crystal's structure is within 0.1 Å of space group P4/mmm.", "The crystal's relaxation began in space group P4/mmm with 64 atoms in the primitive cell, and didn't keep that symmetry.", "Through its 6 O, each Mg shares edges with 10 to 12 Mg, 0 to 1 Mn and 0 to 1 Fe, and corners with 2 to 6 Mg (Mg–O–Mg 177 to 180°), 0 to 2 Mn and 0 to 2 Fe. Through its 6 O, Mn shares edges with 12 Mg, and corners with 6 Mg. Through its 6 O, Fe shares edges with 12 Mg, and corners with 6 Mg.", "The lowest calculated mixture of competing phases rests on the fitted energy of Fe, with which that metal's compounds are usually off by 0.1 eV for each of its atoms, and seldom by over 0.3. Alloys and other metal-rich compounds of Fe are left out in r²SCAN+U, and one of them might lower the mixture.", "The magnetic order is undecided, since the lowest states are too close to rank with confidence.", "Occupations of the d shells' natural orbitals, out of 1 for each spin, with U = 2.5 eV on Fe and 1.7 eV on Mn: Mn, majority 1.00 × 4, 0.99 and minority 0.11, 0.10, 0.04 × 3; Fe, majority 1.00 × 5 and minority 0.99, 0.14, 0.09, 0.04 × 2.", "The electrons with a U may settle in several states, and this is the lowest that a search found in this cell. The orbitals with a U have less symmetry than the starting structure, and the atoms were free to follow.", "Whether the band gap is direct is left open, since the calculated cell is nearly 32 copies of a smaller one, whose bands it folds together."]}, "run_times": {"relaxation_and_ground_state": ["The learned potential PET-OMat, first guess at the structure, which DFT may not use (64 atoms): 13 s on 4 vCPUs (Intel Xeon).", "r²SCAN+U single point (64 atoms, 3×3×3 k-mesh, spin-polarised): 36 s on 16 vCPUs (AMD EPYC).", "r²SCAN+U search for the lowest filling of the orbitals, 2 runs (64 atoms, 4 k-points, spin-polarised, light settings): 2.4 to 8.8 min each on 16 vCPUs.", "r²SCAN+U search for the lowest filling of the orbitals (64 atoms, 4 k-points, spin-polarised, light settings): 1.9 min on 4 vCPUs (AMD EPYC).", "r²SCAN+U single point, 13 runs (spin-polarised): from 16 s (64 atoms, 3×3×3 k-mesh) to 1.7 min (128 atoms, 8 k-points, light settings) on 16 vCPUs, summing to 7.8 min.", "r²SCAN+U relaxation, 6 runs (spin-polarised): from 25 s (64 atoms, 3×3×3 k-mesh, 2 steps) to 4.8 min (128 atoms, 48 k-points, 2 steps) on 16 vCPUs (AMD EPYC), summing to 14 min.", "r²SCAN+U single point with band energies, 2 runs (64 atoms, 96 k-points, spin-polarised): 71 s (bands at 37 k-points) and 83 s (bands at 42 k-points) on 16 vCPUs (AMD EPYC).", "Together these used 9.7 vCPU-hours."]}}